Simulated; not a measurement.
{"formula": "MnZr2N3", "space_group": "Immm", "property": "orbital make-up of the electronic states", "method": {"name": "r²SCAN, with Löwdin's projections of the states", "program": "our DFT code", "known_error": "In our tests on 61 crystals, our DFT code and VASP agreed within 0.05 eV on a centre and 1 point on a share nine times in ten, but another choice of orbitals often changes a share by 10 to 60% of itself, and typically moves a centre by 0.1 eV, or by 0.3 for an early metal's d and 0.7 for a metal's p."}, "notes": ["Our DFT code projects the states on free atoms' orbitals, made orthogonal by Löwdin's method, and our own script averages over energy, so counts and shares are approximate.", "A shell's centre is the mean energy of the middle 80% of its filled states, over all its element's atoms, and its marks are the means around their 10% and 90% points. Its count includes its share of the bonds, so a formally empty shell has one too.", "What a shell has below the lowest energy that is counted, as in the 2s bands of N, O and F, is left out, so its count can be short.", "Energies are from the Fermi level, and states are counted down to −12 eV. A shell may have gaps between its marks, so its centre is a mean and needn't be a level. Weight in a distant band can pull a mark far out, and the centre too.", "Densities of states are of both spins, and are converged to about 5%, except beside narrow peaks and in dips. Those at the Fermi level are averaged over about 0.1 eV, so beside a steep edge they take in its tail.", "The rest of the states lies in shells that aren't named, such as most elements' outer s, or in no orbital, as between the atoms. Most metals' empty p shells aren't projected on, so their neighbours' counts and shares take in part of that weight.", "The remaining notes are on the crystal's structure and ground state.", "r²SCAN can give a metal moments that are too large, or that the real one lacks, and can choose the wrong order."], "caution": "The crystal's structure or ground state is in some doubt; see the notes after the results.", "values": {"filled_shells": {"Mn 3d": {"electrons_per_atom": 5.5, "centre_eV": -3.34, "lower_mark_eV": -6.8, "upper_mark_eV": -1.0}, "Zr 4d": {"electrons_per_atom": 2.3, "centre_eV": -4.6, "lower_mark_eV": -7.0, "upper_mark_eV": -1.0}, "N 2p": {"electrons_per_atom": 4.2, "centre_eV": -5.21, "lower_mark_eV": -7.3, "upper_mark_eV": -2.7}}, "states_at_the_fermi_level_per_eV_per_atom": 0.28, "mean_states_per_eV_per_atom_in_ranges_from_the_fermi_level": {"−1.5 to 0 eV": 0.2, "−0.3 to 0 eV": 0.23, "0 to 0.3 eV": 0.31, "0 to 1.5 eV": 0.41}, "shares_at_the_fermi_level_percent": {"Zr 4d": 46, "Mn 3d": 36, "N 2p": 13, "the rest": 4}, "states_at_the_fermi_level_per_eV_per_atom_of_its_element": {"Mn 3d": 0.6, "Zr 4d": 0.39, "N 2p": 0.073}}, "structure": {"cell": {"a": 3.118, "b": 3.587, "c": 11.881}, "sites": [["Mn", "2a", 0, 0, 0], ["Zr", "4i", 0, 0, 0.3518], ["N", "2d", 0.5, 0, 0.5], ["N", "4i", 0, 0, 0.169]], "relaxed_in": "r²SCAN", "starting_structure": "a calculated one, made by putting other elements into a structure from the Materials Project or the Crystallography Open Database and relaxing it with the learned potential PET-OMat"}, "ground_state": {"method": "r²SCAN", "program": "our DFT code", "energy_above_hull_meV_per_atom": 70, "magnetic_order": "antiferromagnetic"}, "notes_on_the_results": {"notes": ["Within 1.5 eV of the Fermi level the density of states, per eV and atom and averaged over about 0.1 eV, is highest (0.53) at the upper end of that range. Within 1.5 eV of the Fermi level it is lowest (0.086) at −1.20 eV.", "The remaining notes are on the crystal's structure and ground state.", "Against the structure on which the magnetic orders were first compared, the lowest one's relaxation strains the crystal by up to 1.7%."]}, "run_times": {"this_property": ["Our DFT code, r²SCAN single point with density of states (12 atoms, 720 k-points, 4,840-point k-mesh for the density of states, spin-polarised): 87 s on 16 vCPUs (AMD EPYC)."]}}